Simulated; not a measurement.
{"step": "acac* + HI* → Hacac* + I*", "abbreviations": {"Hacac": "acetylacetone (enol), C5H8O2", "acac": "acetylacetonate, C5H7O2"}, "face": "Ru(0001)", "about": "Part of a network of reactions for the thermal atomic layer deposition of Ru on itself. The slab was cut from the crystal at rev-vdW-DF2's lattice (a = 2.711, c = 4.276 Å), and is 6.4 Å thick, with its lowest 50% of atoms held. In rev-vdW-DF2's tests of this slab with Cl, CO and an adatom, a finer k-mesh than the energies' moved an energy of adsorption by up to 0.01 eV (0.5%), a wider cell (where the site was the same) by 0.01 eV (0.6%), and more held layers by 0.07 eV (3.3%), where the percentages are of those energies' mean size.", "method": "Plane-wave PAW DFT in our DFT code. rev-vdW-DF2 made the structures and vibrations, from starts that learned potentials proposed, and r²SCAN+rVV10, optB88-vdW and RPBE are single points on those structures. optB88-vdW is close kin to rev-vdW-DF2, so their agreement shows little, and RPBE has no dispersion, so it binds large fragments too weakly. A star marks what is adsorbed. Each fragment is alone in its cell on a clean face, where a film that grows is crowded and rough. Energies are electronic, with no zero-point energy unless they say so. The slab is Ru64, with its lowest 32 atoms held, in a cell of 1.02 nm² by 25 Å, with a dipole correction. Its k-mesh is 2×2 shifted for structures and 3×3 shifted for energies, which are extrapolated from a Gaussian smearing of 0.2 eV. Each energy had a search for lower electronic states. rev-vdW-DF2's also tested for a magnet, and the other methods have spin only where it found one. Wavenumbers are with the slab held still, so by the reduced mass the stretch of a bond to one of its atoms is too low, by up to about half where that atom is much the lighter. Reactants and products are each at their lowest found, and apart, from runs that aren't among those timed here. Atoms count as bonded within 1.22 times the sum of their covalent radii plus 0.1 Å, and hollows of different stacking aren't told apart.", "search": "The learned potential PET-MAD began 18 scans and 40 guesses with the bonds half made, and refined the lowest, which it also tried at 24 other places. Another learned potential climbed from 32 copies of the lowest tops. DFT tried 2 of the lowest paths, and a lower one may exist. Moves between sites and conformers are taken to be faster than the step. One calculator jumped between all these structures, which is the likely cause of any warning on its trajectory's energy.", "known_errors": ["Against 15 barriers of small molecules on Ru, Rh, Ir and NiAl, derived from measurements (three are those of functionals that match molecular beams, one of them RPBE), the mean absolute error was 0.41 eV (46% of the mean size) in rev-vdW-DF2, 0.50 (55%) in r²SCAN+rVV10, 0.35 (39%) in optB88-vdW and 0.16 (18%) in RPBE. On average rev-vdW-DF2 put the 7 from the gas 0.56 eV (77%) too low, the 5 splittings on the surface 0.29 eV (31%) too low and the 3 recombinations 0.28 eV (22%) too high. In rev-vdW-DF2, 29 differences between them of over 0.2 eV (0.87 on average) were 58% off, and 86% had the right sign. So rev-vdW-DF2 missed our pass mark (0.2 eV and 25%, with differences under 50% off and 85% right in sign). RPBE met it. Trends between faces are barely tested. No measured case had a halogen, a precursor or a large ligand, or was on Mo or a silicide.", "A random 162 steps were searched again on PET-MAD alone, about three times as hard and from another seed. In rev-vdW-DF2 its top was over 0.1 eV lower (about 14% of a typical barrier) in 24, and that much higher in 11. Only 10 of the lower ones were converged saddles that lead to the products, and those were at most 0.5 eV lower.", "As a test of the program alone, VASP made r²SCAN+rVV10 single points on the same structures for 1099 steps of smaller fragments without spin. Its barriers differed from our DFT code's by a mean 0.004 eV (0.6% of their mean size), and by at most 0.03."], "outcome": "The top is a saddle that was converged on DFT's forces, with a negative curvature along its mode. DFT relaxations from its two sides gave the structures before and after it. Those could stop at 0.05 eV/Å, so either may be a shelf and no true minimum.", "top_above_the_reactants_eV": {"rev-vdW-DF2": -0.1, "r²SCAN+rVV10": -0.12, "optB88-vdW": -0.07, "RPBE": 0.11, "range": "0.23 eV, of values near zero (0.05 eV without RPBE)"}, "reaction_energy_eV": {"rev-vdW-DF2": -1.83, "r²SCAN+rVV10": -1.97, "optB88-vdW": -1.77, "RPBE": -1.76, "range": "0.21 eV, 11% of their mean size (0.20 eV without RPBE)", "signs": "agree"}, "rates": {"about": "By transition-state theory, at kT/h over the highest in free energy of the top and the two sides, with no tunnelling, diffusion or count of equivalent paths. Where two fragments meet, a constant is per site, and is to be multiplied by both coverages. The adsorbate's atoms vibrate harmonically on a rigid slab, with imaginary modes and those under 50 cm⁻¹ raised to that, which understates the entropy of what is loosely bound.", "°C": [200, 300, 400], "forward": {"rev-vdW-DF2_zero_point_change_to_the_top_eV": -0.01, "rev-vdW-DF2_prefactor_over_the_top_at_300_°C_per_s": "5.2e+11", "log10_rate_constant_per_s": {"rev-vdW-DF2": [12.9, 12.7, 12.5], "r²SCAN+rVV10": [13.0, 12.9, 12.7], "optB88-vdW": [12.5, 12.4, 12.3], "RPBE": [10.6, 10.8, 10.9], "range": [2.4, 2.1, 1.8], "range_without_RPBE": [0.5, 0.5, 0.4]}}, "backward": {"rev-vdW-DF2_zero_point_change_to_the_top_eV": -0.15, "rev-vdW-DF2_prefactor_over_the_top_at_300_°C_per_s": "3.4e+12", "log10_rate_constant_per_s": {"rev-vdW-DF2": [-4.4, -1.4, 0.7], "r²SCAN+rVV10": [-5.8, -2.4, -0.1], "optB88-vdW": [-4.1, -1.1, 1.0], "RPBE": [-5.9, -2.6, -0.3], "range": [1.8, 1.5, 1.3], "range_without_RPBE": [1.7, 1.3, 1.1]}}}, "in_rev-vdW-DF2": {"apart": {"acac*": "C to 1 Ru (×2); O to 2 Ru (×2); C to 2 Ru", "HI*": "I to 1 Ru", "Hacac*": "C to 1 Ru (×3); O to 1 Ru (×2)", "I*": "I to 3 Ru"}, "along_the_path": {"before": {"eV_against_the_top_on_the_structures_mesh": -0.01, "parting_I15–H16_Å": 1.71, "forming_O14–H16_Å": 2.49, "bonded": "C to 1 Ru (×2); O to 2 Ru (×2); C to 2 Ru; I to 2 Ru"}, "top": {"eV_against_the_top_on_the_structures_mesh": 0.0, "parting_I15–H16_Å": 1.72, "forming_O14–H16_Å": 1.98, "bonded": "C to 1 Ru (×2); O to 2 Ru (×2); C to 2 Ru; I to 2 Ru"}, "after": {"eV_against_the_top_on_the_structures_mesh": -1.44, "parting_I15–H16_Å": 3.38, "forming_O14–H16_Å": 0.98, "bonded": "C to 1 Ru (×3); O to 2 Ru; O to 1 Ru; I to 3 Ru"}}, "at_the_top": {"bonds_to_the_slab_Å": {"C5–Ru(s)": [2.16], "O6–Ru(s)": [2.14, 2.16], "C7–Ru(s)": [2.49, 2.5], "C9–Ru(s)": [2.15], "O14–Ru(s)": [2.16, 2.28], "I15–Ru(s)": [2.71, 2.8]}, "own_bonds_Å": {"C1–C5": 1.51, "C5–O6": 1.39, "C5–C7": 1.46, "C7–C9": 1.46, "C9–C10": 1.51, "C9–O14": 1.4, "I15–H16": 1.72}, "bader_charge_e": -1.0, "bader_charges_e": {"C1": 0.03, "C5": 0.4, "O6": -0.98, "C7": -0.13, "C9": 0.39, "C10": 0.03, "O14": -0.99, "I15": 0.13}, "work_function_eV": {"clean": 5.3, "with_it": 4.12}, "d_band_centre_of_the_bonded_atoms_when_clean_eV": -1.46, "largest_move_of_a_slab_atom_Å": 0.13, "wavenumbers_cm-1": "75i 54 79 103 127 141 175 181 233 238 257 280 312 346 362 382 422 467 490 518 558 638 776 795 853 918 977 999 1006 1050 1128 1187 1227 1341 1343 1377 1405 1407 1420 1424 1579 2884 2898 2939 2959 3015 3018 3053", "structure_Å": "C1 0.00 0.00 3.03; H2 0.95 -0.55 3.15; H3 -0.50 0.07 4.01; H4 0.23 1.02 2.68; C5 -0.91 -0.69 2.04; O6 -2.05 0.04 1.74; C7 -1.02 -2.14 2.13; H8 -0.16 -2.61 2.62; C9 -2.18 -3.02 2.04; C10 -2.22 -4.19 3.00; H11 -2.91 -4.98 2.64; H12 -2.56 -3.85 4.00; H13 -1.22 -4.65 3.10; O14 -3.44 -2.45 1.81; I15 -6.24 -4.42 2.41; H16 -4.90 -3.42 2.75; Ru(s) -0.13 -1.06 0.06; Ru(s) -2.95 -1.02 0.11; Ru(s) -1.56 1.29 0.04; Ru(s) -1.49 -3.42 0.05; Ru(s) -4.18 -3.34 -0.02; Ru(s) -5.61 -5.75 0.04; Ru(s) -6.98 -3.38 0.02"}}, "notes": ["In rev-vdW-DF2, r²SCAN+rVV10, optB88-vdW the top lies below the reactants or the products, so the barrier is only the rise to the higher of those."], "notes_on_the_results": {"doubts": ["The minimum just before the top, with the reactants side by side, lies 0.13 eV below them apart, so the barrier from there is that much higher."]}, "run_times": ["a search for a fragment's poses with the learned potential PET-MAD (78 atoms): 223 s on 16 vCPUs (AMD EPYC).", "a search for a step's saddles with the learned potential PET-MAD (80 atoms): 985 s on 16 vCPUs (AMD EPYC).", "rev-vdW-DF2 search for a saddle and its ends in our DFT code, with the learned potential PET-MAD choosing the steps (80 atoms): 815 s on 16 vCPUs (AMD EPYC).", "rev-vdW-DF2 relaxation of a slab in our DFT code (64 atoms): 29 s on 16 vCPUs (AMD EPYC).", "rev-vdW-DF2 single point on a slab in our DFT code, with a search for lower electronic states, 3 runs (64 to 80 atoms): 18 to 374 s each on 16 vCPUs (AMD EPYC).", "r²SCAN+rVV10 single point on a slab in our DFT code, with a search for lower electronic states, 2 runs (64 to 80 atoms): 115 to 164 s each on 16 vCPUs (AMD EPYC).", "optB88-vdW single point on a slab in our DFT code, with a search for lower electronic states, 2 runs (64 to 80 atoms): 35 to 72 s each on 16 vCPUs (AMD EPYC).", "RPBE single point on a slab in our DFT code, with a search for lower electronic states, 2 runs (64 to 80 atoms): 31 to 68 s each on 16 vCPUs (AMD EPYC).", "searches for saddles and their ends with a learned potential, and not DFT (80 atoms): 44 s on one shared H100.", "rev-vdW-DF2 force constants of an adsorbate by finite differences in our DFT code, 3 runs (80 atoms): 613 to 832 s each on 16 vCPUs (AMD EPYC)."]}